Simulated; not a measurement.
{"formula": "Tl2TiCl6", "space_group": "Fm-3m", "property": "phonon spectrum", "method": {"name": "harmonic phonons by finite displacements in r²SCAN+rVV10", "program": "The DFT code for the forces and phonopy 4.13 for the interpolation, with our own scripts for the force constants and sums", "known_error": "In our tests of r²SCAN on insulators without moments, the highest optical frequency at Γ, without any longitudinal shift, was typically 1.3% from the measured one (91 crystals) and the entropy at 298 K 1.2% (62), with nine in ten within about 6 and 4%, but one soft polar mode was 30% too low."}, "notes": ["The force constants are from frozen waves at 6 distinct wavevectors, on a superlattice that is at least 19 Å across.", "The LO–TO splitting is from Born charges and ε∞ found by perturbation theory with r²SCAN.", "The optical frequencies at Γ are without the shift of the longitudinal modes.", "The sums over the modes are given whether or not the crystal survives to each temperature, and leave out anharmonicity and thermal expansion.", "An instability between the calculated wavevectors could be missed, as could a weak one to a uniform strain.", "The Debye temperature is that of a Debye spectrum with the same mean frequency, and can lie far from the usual one, which rests on the sound waves.", "The dispersion's lines are in the reciprocal axes of the conventional cell, and run from Γ up to the wave that doubles the primitive cell. A point with * is interpolated, which is least sure for the lowest branches, and can make a real mode imaginary. At ζ = 0 the longitudinal modes have their shift for that direction.", "The vibrations are calculated without spin–orbit coupling, which can shift them with such heavy atoms.", "The remaining notes are on the crystal's structure and ground state.", "The gap of a halide in r²SCAN+rVV10 is typically 25 to 35% too narrow, by our tests."], "structure": {"cell": {"a": 9.709}, "sites": [["Tl", "8c", 0.25, 0.25, 0.25], ["Ti", "4a", 0, 0, 0], ["Cl", "24e", 0.2412, 0, 0]], "relaxed_in": "r²SCAN+rVV10", "starting_structure": "a calculated one, made by putting other elements into a structure from the Materials Project or the Crystallography Open Database and relaxing it with the learned potential PET-OMat"}, "values": {"has_imaginary_modes": false, "highest_frequency_cm-1": 381, "optical_frequencies_at_gamma_cm-1": [25, 25, 25, 31, 31, 31, 42, 42, 42, 112, 112, 112, 183, 183, 183, 186, 186, 186, 243, 243, 334, 334, 334, 337], "highest_longitudinal_frequency_at_gamma_cm-1": 380, "frequencies_at_zone_boundary_cm-1": {"L": [22, 22, 28, 30, 30, 48, 50, 50, 62, 62, 62, 92, 99, 121, 121, 178, 178, 178, 178, 186, 199, 257, 257, 314, 314, 330, 381], "X": [26, 26, 27, 27, 28, 29, 52, 65, 65, 85, 85, 89, 113, 113, 117, 173, 173, 183, 183, 186, 192, 246, 277, 327, 329, 329, 347]}, "dispersion_cm-1": {"(ζ, 0, 0)": {"ζ = 0": [0, 0, 0, 25, 25, 25, 31, 31, 31, 42, 42, 71, 112, 112, 112, 183, 183, 183, 186, 186, 198, 243, 243, 334, 334, 337, 380], "ζ = 1/2": [22, 22, 27, 29, 29, 30, 39, 53, 53, 60, 60, 79, 113, 113, 114, 178, 178, 185, 185, 188, 192, 244, 259, 332, 332, 332, 366], "ζ = 1": [26, 26, 27, 27, 28, 29, 52, 65, 65, 85, 85, 89, 113, 113, 117, 173, 173, 183, 183, 186, 192, 246, 277, 327, 329, 329, 347]}, "(ζ, ζ, 0)": {"ζ = 0": [0, 0, 0, 25, 25, 25, 31, 31, 31, 42, 42, 71, 112, 112, 112, 183, 183, 183, 186, 186, 198, 243, 243, 334, 334, 337, 380], "ζ = 1/2": [23, 25, 28, 29, 30, 45, 51, 59, 60, 62, 68, 83, 107, 115, 121, 178, 178, 179, 181, 187, 194, 255, 257, 315, 329, 335, 368], "ζ = 1": [26, 26, 27, 27, 28, 29, 52, 65, 65, 85, 85, 89, 113, 113, 117, 173, 173, 183, 183, 186, 192, 246, 277, 327, 329, 329, 347]}, "(ζ, ζ, ζ)": {"ζ = 0": [0, 0, 0, 25, 25, 25, 31, 31, 31, 42, 42, 71, 112, 112, 112, 183, 183, 183, 186, 186, 198, 243, 243, 334, 334, 337, 380], "ζ = 1/4*": [18, 18, 30, 30, 30, 36, 45, 45, 45, 50, 50, 80, 107, 117, 117, 181, 181, 181, 181, 184, 199, 249, 249, 326, 326, 333, 381], "ζ = 1/2": [22, 22, 28, 30, 30, 48, 50, 50, 62, 62, 62, 92, 99, 121, 121, 178, 178, 178, 178, 186, 199, 257, 257, 314, 314, 330, 381]}}, "density_of_states": {"bin_width_cm-1": 20, "percent_of_modes": [1, 19, 11, 9, 4, 10, 1, 0, 9, 14, 0, 0, 5, 2, 0, 2, 9, 1, 2, 0]}, "mean_frequency_cm-1": 143, "mean_frequency_by_element_cm-1": {"Tl": 32, "Ti": 239, "Cl": 164}, "debye_temperature_of_the_mean_frequency_K": 274, "widest_gap_cm-1": 52, "branch_groups": [{"branches": 12, "range_cm-1": [0, 92], "kinetic_energy_percent": {"Tl": 50, "Cl": 45}}, {"branches": 3, "range_cm-1": [99, 121], "kinetic_energy_percent": {"Cl": 100}}, {"branches": 6, "range_cm-1": [173, 199], "kinetic_energy_percent": {"Cl": 88, "Ti": 12}}, {"branches": 2, "range_cm-1": [243, 277], "kinetic_energy_percent": {"Cl": 99}}, {"branches": 4, "range_cm-1": [314, 381], "kinetic_energy_percent": {"Cl": 61, "Ti": 39}}], "zero_point_energy_meV_per_atom": 26.6, "vibrational_free_energy_meV_per_atom": {"50 K": 24, "100 K": 16, "200 K": -13, "298 K": -53, "600 K": -218, "1000 K": -497}, "vibrational_entropy_J_per_K_mol_atoms": {"50 K": 10.5, "100 K": 20.5, "200 K": 34.4, "298 K": 43.5, "600 K": 60.4, "1000 K": 73.0}, "isochoric_heat_capacity_J_per_K_mol_atoms": {"50 K": 11.5, "100 K": 17.4, "200 K": 22.1, "298 K": 23.5, "600 K": 24.6, "1000 K": 24.8}, "isochoric_specific_heat_at_298_K_J_per_g_K": 0.316, "mean_on_site_force_constant_N_per_m": {"Tl": 16, "Ti": 198, "Cl": 74}, "rms_displacement_along_one_axis_at_298_K_Å": {"Tl": 0.21, "Ti": 0.133, "Cl": 0.169}, "rms_displacement_along_one_axis_at_0_K_Å": {"Tl": 0.053, "Ti": 0.05, "Cl": 0.066}}, "ground_state": {"method": "r²SCAN+rVV10", "program": "dft", "energy_above_hull_meV_per_atom": 0, "magnetic_order": "none"}, "notes_on_the_results": {"notes": ["The zone's boundary is listed only where a wave doubles the cell. The softest mode there has 85% of its kinetic energy on Tl and 11% on Cl, and moves the atoms mostly across the wavevector. Tl moves furthest."]}, "run_times": {"this_property": ["r²SCAN+rVV10 single point (9 atoms, 128 k-points): 6 s on 4 vCPUs (AMD EPYC).", "r²SCAN+rVV10 single point, 22 runs: from 8 s (9 atoms, 128 k-points) to 47 s (36 atoms, 32 k-points) on 16 vCPUs, summing to 7.6 min.", "r²SCAN DFPT permittivity and Born charges with their ground state (9 atoms, 4×4×4 k-mesh, further k-points of its own for the field's response): 11 s on 4 vCPUs (AMD EPYC).", "phonopy, phonon spectrum and thermal properties from given force constants (9 atoms): 2 s on 4 vCPUs (AMD EPYC).", "phonopy, phonon density of states from given force constants (9 atoms): 2 s on 4 vCPUs (AMD EPYC).", "phonopy, phonon dispersion from given force constants (9 atoms): 2 s on 4 vCPUs (AMD EPYC).", "Together these used 2.0 vCPU-hours."]}}